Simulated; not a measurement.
{"formula": "Mo3Al", "space_group": "Pm-3n", "property": "relaxed structure and ground state", "method": {"name": "AM05", "program": "VASP 6.6.1", "in_general": "The crystal is relaxed with density functional theory in VASP, a plane-wave PAW code, using AM05, a GGA functional, with spin. DFT starts from a learned potential's guess (PET-MAD or PET-OMat) where that lies near the starting structure, and from the starting structure too where the guess goes far. A few collinear magnetic orders are tried wherever a moment survives, and the relaxation keeps the starting symmetry unless such an order lowers it. All this is at 0 K, for perfectly ordered crystals, without zero-point energy, spin–orbit coupling, a Hubbard U or long-range dispersion forces. VASP gives the energies, forces and stresses, and our own optimiser moves the atoms and the cell, with the stress corrected for the finite cutoff."}, "structure": {"cell": {"a": 4.915}, "sites": [["Mo", "6c", 0.25, 0, 0.5], ["Al", "2a", 0, 0, 0]], "relaxed_in": "AM05", "starting_structure": "a calculated one from the Materials Project", "before_relaxation": {"space_group": "Pm-3n", "cell": {"a": 4.951}, "sites": [["Mo", "6c", 0.25, 0, 0.5], ["Al", "2a", 0, 0, 0]]}}, "values": {"volume_Å3_per_atom": 14.84, "density_g_per_cm3": 8.81, "formation_energy_eV_per_atom": -0.241, "band_gap_eV": 0.0, "magnetic_order": "none"}, "notes_on_the_results": {"notes": ["Relaxed Mo₃Al: space group Pm-3n, 8 atoms in the primitive cell, 14.84 Å³ per atom, 8.81 g/cm³", "Neighbours: Mo has 10 Mo (2 at 2.46 and 8 at 3.01 Å) and 4 Al at 2.75 Å. Al has 12 Mo at 2.75 Å [icosahedron].", "Formation energy: −0.241 eV per atom, from bcc Mo (space group Im-3m) and fcc Al (space group Fm-3m).", "Magnetism: no moments. No lower state came from starting with parallel spins.", "Band gap (AM05): none, so it is a metal. The density of states at the Fermi level, averaged over about 0.1 eV, is 0.42 per eV per atom."]}, "run_times": {"this_calculation": ["VASP, AM05 single point, 4 runs (8 atoms): from 16 s (256 k-points, light settings) to 32 s (256 k-points, spin-polarised, light settings) on 16 vCPUs, summing to 1.7 min.", "The learned potential PET-OMat, finite-difference Hessian to precondition DFT's relaxation (8 atoms): 8 s on 4 vCPUs (Intel Xeon).", "VASP, AM05 relaxation (8 atoms, 256 k-points, 3 steps): 99 s on 16 vCPUs (AMD EPYC).", "VASP, AM05 single point with band energies (8 atoms, 500 k-points, bands at 72 k-points): 52 s on 16 vCPUs (Intel Xeon).", "Together these used 67 vCPU-minutes."]}}